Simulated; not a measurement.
{"fragment": "CHOH", "formula": "CH2O", "face": "Ru(10-11)", "about": "Part of a network of reactions for the thermal atomic layer deposition of Ru on itself. The slab was cut from the crystal at rev-vdW-DF2's lattice (a = 2.711, c = 4.276 Å), and is 6.5 Å thick, with its lowest 50% of atoms held. In rev-vdW-DF2 its surface energy is 10% above that of the lowest face that was tried, (0001). In rev-vdW-DF2's tests of this slab with Cl, CO and an adatom, a finer k-mesh than the energies' moved an energy of adsorption by up to 0.02 eV (1.0%), a wider cell (where the site was the same) by 0.008 eV (0.4%), and more held layers by 0.09 eV (4.8%), where the percentages are of those energies' mean size.", "method": "Plane-wave PAW DFT. rev-vdW-DF2 made the structures and vibrations, from starts that learned potentials proposed, and r²SCAN+rVV10, optB88-vdW and RPBE are single points on those structures. optB88-vdW is close kin to rev-vdW-DF2, so their agreement shows little, and RPBE has no dispersion, so it binds large fragments too weakly. A star marks what is adsorbed. Each fragment is alone in its cell on a clean face, where a film that grows is crowded and rough. Energies are electronic, with no zero-point energy unless they say so. The slab is Ru56, with its lowest 28 atoms held, in a cell of 0.93 nm² by 22.5 Å, with a dipole correction. Its k-mesh is 2×2 shifted for structures and 3×3 for energies, which are extrapolated from a Gaussian smearing of 0.2 eV. Each energy had a search for lower electronic states. rev-vdW-DF2's also tested for a magnet, and the other methods have spin only where it found one. Free molecules and solids were relaxed in rev-vdW-DF2 too, in cells and meshes of their own, and each method has one cutoff for them and the slab. Atoms count as bonded within 1.22 times the sum of their covalent radii plus 0.1 Å, and hollows of different stacking aren't told apart. Wavenumbers are with the slab held still, so by the reduced mass the stretch of a bond to one of its atoms is too low, by up to about half where that atom is much the lighter.", "search": "The learned potential PET-MAD relaxed 40 starts, which were made by docking it at random sites. It then tried 16 changes to the lowest. Another learned potential relaxed 96 more starts. DFT relaxed 5 of the proposed structures.", "known_errors": ["Against 9 binding energies of H, O and small molecules on Ru, Rh and Ir, derived from measurements, the mean absolute error was 0.33 eV (29% of the mean size) in rev-vdW-DF2, 0.49 (43%) in r²SCAN+rVV10, 0.33 (29%) in optB88-vdW and 0.29 (25%) in RPBE. In rev-vdW-DF2, all of them were too strong. RPBE's error is mostly that of NH₃ and two alkanes, which it binds too weakly or not at all. In rev-vdW-DF2, 7 differences between them of over 0.2 eV (0.61 on average) were 25% off, and 100% had the right sign. So rev-vdW-DF2 missed our pass mark (0.2 eV and 25%, with differences under 50% off and 85% right in sign). Trends between faces are barely tested. No measured case had a halogen, a precursor or a large ligand, or was on Mo or a compound.", "A random 75 early fragments were searched again, about three times as hard and from another seed. In rev-vdW-DF2 that found a state over 0.1 eV lower (3% of a mean formation energy) in 6 of them, by at most 0.8 eV. The larger ones among them had had about 50 to 65 starts on PET-MAD, where later ones have 112."], "first_starts_that_became_something_else_on_PET-MAD": {"COH* + H*": 2}, "formation_energy_eV": {"reaction": "CH4(g) + H2O(g) → CHOH* + 2 H2(g)", "rev-vdW-DF2": 0.9, "r²SCAN+rVV10": 0.93, "optB88-vdW": 0.93, "RPBE": 1.71, "range": "0.81 eV, 72% of their mean size (0.03 eV without RPBE)", "signs": "agree"}, "in_rev-vdW-DF2": {"bonded": "C to 2 Ru; O to 1 Ru", "bonds_to_the_slab_Å": {"C1–Ru(s)": [2.06, 2.06], "O3–Ru(s)": [2.2]}, "own_bonds_Å": {"C1–H2": 1.1, "C1–O3": 1.48, "O3–H4": 0.98}, "bader_charge_e": -0.39, "bader_charges_e": {"C1": 0.01, "H2": 0.05, "O3": -1.01, "H4": 0.56}, "work_function_eV": {"clean": 5.2, "with_it": 4.79}, "d_band_centre_of_the_bonded_atoms_when_clean_eV": -1.38, "largest_move_of_a_slab_atom_Å": 0.08, "wavenumbers_cm-1": "158 183 326 386 536 568 643 773 1088 1207 2944 3510", "poses_and_their_eV_above_it_on_the_structures_mesh": [["C to 2 Ru; O to 1 Ru", 0.0], ["C to 3 Ru; H to 1 Ru", 0.01], ["C to 2 Ru; O to 2 Ru", 0.09]], "structure_Å": "C1 0.00 0.00 1.49; H2 -0.48 0.56 2.31; O3 0.68 -1.17 2.07; H4 0.01 -1.78 2.45; Ru(s) -1.04 -0.40 -0.24; Ru(s) 1.16 0.94 0.08; Ru(s) 1.19 -1.81 0.03"}, "doubts": ["Some of these results are doubtful; see the notes after them."], "notes_on_the_results": {"doubts": ["In DFT 2 of its 5 starts didn't stay whole, and the lowest of those became COH* + H*, so this minimum may be a high and short-lived one, whose energy is no guide to how strongly the face binds it."]}, "run_times": ["a search for a fragment's poses with the learned potential PET-MAD (60 atoms): 100 s on 16 vCPUs (Intel Xeon).", "relaxations with a learned potential, and not DFT (60 atoms): 13 s on one shared H100.", "rev-vdW-DF2 relaxation of a slab, 6 runs (56 to 60 atoms): 27 to 480 s each on 16 vCPUs (AMD EPYC, Intel Xeon).", "rev-vdW-DF2 single point on a slab, with a search for lower electronic states, 4 runs (56 to 60 atoms): 19 to 218 s each on 16 vCPUs (AMD EPYC).", "r²SCAN+rVV10 single point on a slab, with a search for lower electronic states, 2 runs (56 to 60 atoms): 134 to 268 s each on 16 vCPUs (AMD EPYC, Intel Xeon).", "optB88-vdW single point on a slab, with a search for lower electronic states, 2 runs (56 to 60 atoms): 45 to 125 s each on 16 vCPUs (AMD EPYC, Intel Xeon).", "RPBE single point on a slab, with a search for lower electronic states, 2 runs (56 to 60 atoms): 31 to 65 s each on 16 vCPUs (AMD EPYC, Intel Xeon).", "rev-vdW-DF2 force constants of an adsorbate by finite differences in the DFT code (60 atoms): 364 s on 16 vCPUs (Intel Xeon)."]}